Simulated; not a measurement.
{"formula": "SrMoO3", "space_group": "P4/mmm", "property": "core-level shift in X-ray photoemission", "of": {"line": "Sr 3d", "reference": "strontium, in space group 225"}, "method": {"name": "r²SCAN without a U or spin–orbit coupling, with a core electron lifted to the Fermi level on one atom in a supercell of 40 atoms, and the valence electrons relaxed (ΔSCF). Our own script subtracts the reference crystal's result", "program": "VASP 6.6.1", "known_error": "Our only tests on magnets were ten lines of Fe, Co, Ni, NiO, Co₃Sn₂S₂, CuBi₂O₄ and VN (to which r²SCAN gives moments), of which divalent Cu's lay 1.5 eV below the measured one, and the others from 0.7 below to 0.4 above, while in ionic oxides without moments most lines were about 1 eV too high."}, "notes": ["A positive shift is a higher binding energy than the reference's. The initial-state part is from the level's depth in the ground state, and the screening part is positive where the hole is screened less well than in the reference. Satellites, vibrations and surfaces are left out.", "The level's depth is from the crystal's own cell, and the screening part from two runs of the supercell with the same settings, with the hole and without. There the hole's atom is a species of its own, and the others may have softer PAW files.", "The reference was calculated at its measured structure.", "The remaining notes are on the crystal's structure and ground state.", "r²SCAN+U can choose the wrong magnetic order, or give one to a crystal that really has none.", "With a U, an order of the d orbitals can distort a crystal far more than it really does."], "caution": "Some of these results are doubtful; see the notes after them.", "values": {"binding_energy_from_the_fermi_level_eV": 134.34, "binding_energy_shift_eV": 0.14, "initial_state_part_eV": -0.96, "screening_part_eV": 1.09, "counted_from": "the Fermi level", "reference_counted_from": "the Fermi level"}, "structure": {"cell": {"a": 4.065, "c": 3.902}, "sites": [["Sr", "1a", 0, 0, 0], ["Mo", "1d", 0.5, 0.5, 0.5], ["O", "1c", 0.5, 0.5, 0], ["O", "2e", 0, 0.5, 0.5]], "relaxed_in": "r²SCAN+U (U = 2.7 eV on Mo)", "starting_structure": "a calculated one from the Materials Project"}, "ground_state": {"method": "r²SCAN+U", "program": "our DFT code", "energy_above_hull_meV_per_atom": 30, "magnetic_order": "antiferromagnetic"}, "notes_on_the_results": {"notes": ["The spins were started in the crystal's antiferromagnetic order, but without its U. The reference, strontium, is calculated with no moments allowed, so any shift includes what the moments themselves do.", "A magnetic oxide or halide that has no gap here may be a false metal, whose orbitals can rearrange throughout the supercell once the hole lowers the symmetry, and so make the hole too cheap. A cell of 20 atoms gives the same cost within 0.1 eV, which shows no sign of such a rearrangement. It doesn't tell whether the real crystal has a gap.", "The remaining notes are on the crystal's structure and ground state.", "The crystal's relaxation began in space group Pm-3m with 5 atoms in the primitive cell, and didn't keep that symmetry.", "The crystal lies 30 meV per atom above another structure of this formula, one from the Materials Project in space group P-1.", "The crystal comes out as a metal with its U, which suits insulators: a U favours moments, and an order of charges or orbitals that would open a gap can be missed."]}, "run_times": {"this_property": ["VASP, r²SCAN ground state with its core levels, 2 runs: 19 s (1 atom, 16×16×16 k-mesh) and 3.3 min (10 atoms, 648 k-points, spin-polarised) on 16 vCPUs (AMD EPYC).", "VASP, r²SCAN ΔSCF core-level binding energy from a ground state and a core-hole run, 3 runs: from 6.9 min (20 atoms, 5×5×5 k-mesh, spin-polarised) to 13 min (27 atoms, 16 k-points) on 16 vCPUs, summing to 28 min.", "Together these used 8.4 vCPU-hours.", "Its runs, timed or not, include those on its reference."]}}